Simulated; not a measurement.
{"formula": "Bi2O3", "space_group": "P2_1/c", "property": "point defect", "of": {"defect": "Gd on Bi's site", "site": ["Bi", "4e", 0.4588, 0.5418, 0.723]}, "method": {"name": "r²SCAN supercell at one k-point, searched from several starting structures in PBEsol, corrected for its size, and set against HSE06's band edges, with the 4f electrons of Gd held in the core, as many as Gd³⁺ has", "program": "VASP 6.6.1, with our DFT code for the band edges and the permittivity, and pydefect 0.10.1 for the correction", "known_error": "This sort of defect wasn't checked systematically, but donors' levels deeper than 0.1 eV were 0.4 eV from measured ones on average, and anion vacancies' 0.6 eV; any level at which the 4f shell of Gd gains or loses an electron is missing, and so is any charge that needs one; formation energies were 0.5 eV off for Schottky and Frenkel pairs, nearly all in halides, and a like calculation of neutral oxygen vacancies was 0.8 eV off."}, "notes": ["The band edges are HSE06's, by our DFT code, 3.4 eV apart. Aligned by the mean electrostatic potential, HSE06's valence-band top lies 0.45 eV below r²SCAN's, and its conduction-band bottom 0.18 eV above r²SCAN's, whose gap is 2.74 eV with the supercell's settings. These values leave out spin–orbit coupling, which narrows the ground state's gap by 0.28 eV. Unless it is said below, a deep level stays put while those edges move, so its depth changes by that edge's shift.", "An electron that might trap itself beside it wasn't sought. This Gd has no valence electron left to give once the defect's charge is 0, so at +2 the further holes are on the host's atoms, some of which may have formed a new bond. Only the nearest neighbours are listed, so longer bonds may be left out.", "The remaining notes are on the crystal's structure and ground state.", "With spin–orbit coupling a gap in r²SCAN is usually too narrow, so it needn't be nearer the real one than the gap without."], "caution": "Some of these results are doubtful; see the notes after them.", "structure": {"cell": {"a": 5.869, "b": 8.224, "c": 7.514, "beta": 112.92}, "sites": [["Bi", "4e", 0.0239, 0.1822, 0.3624], ["Bi", "4e", 0.4588, 0.5418, 0.723], ["O", "4e", 0.2321, 0.5287, 0.991], ["O", "4e", 0.265, 0.5478, 0.373], ["O", "4e", 0.2771, 0.1964, 0.2086]], "relaxed_in": "r²SCAN", "starting_structure": "a measured one from the Crystallography Open Database"}, "values": {"stable_charges": null, "transition_levels": null}, "ground_state": {"method": "r²SCAN", "program": "our DFT code", "energy_above_hull_meV_per_atom": 0, "magnetic_order": "none"}, "notes_on_the_results": {"notes": ["Charges from +2 to −2 were calculated, in a supercell of 60 atoms whose images lie 10.1 Å apart. There, at one mean-value k-point, away from Γ, VASP relaxed 16 defect structures with PBEsol, and then, with r²SCAN, the best at each charge that the defect held. A relaxation stops, often at its first step in the second functional, once it is predicted to gain under 4 meV more in the first or 8 meV in the second, and that gain is counted. One that runs out of steps may have up to 50 meV left. The size correction (after Kumagai and Oba) uses a static permittivity of 22 to 42 by axis. Of two sites it is on the one that is lowest at a charge of 0, by 0.18 eV in PBEsol. Its other charges were started only there, and on another site its levels may differ.", "The defect's levels aren't settled, since at a charge of −2 the whole cell rearranged. Started from the same rearrangement, the perfect supercell gains nothing that matters in PBEsol, so the rearrangement is the defect's own, and reaches too far for this cell.", "The study goes on without counting those runs of the defect, so none of the numbers below is settled. As the Fermi level rises through the gap, the defect's charge goes from +2 to 0, then −2. (+2/0) isn't settled: at a charge of +1, its electron might trap itself in so polar a crystal, and no distortion that would trap it was calculated. Whatever that state's energy, the charges +2 and 0 cross 0.45 eV above the valence-band top and 2.92 eV below the conduction-band bottom. The charge of 0 may not be stable at all, since the state at a charge of +1 may lie lower. (0/−2) lies 2.92 eV above the valence-band top and 0.45 eV below the conduction-band bottom. It takes more than one electron at once (negative U), and there the charge −1 lies 0.25 eV higher.", "At a charge of 0, it has 6 O at 2.23 to 2.53 Å, where Bi had 5 O at 2.15 to 2.59 Å. At a charge of +2, it has 6 O at 2.23 to 2.43 Å, where Bi had 5 O at 2.15 to 2.59 Å. At a charge of −2, it has 6 O at 2.24 to 2.39 Å, where Bi had 5 O at 2.15 to 2.59 Å, and one O atom has moved 0.9 Å off its site.", "Formation energy, not settled: 0.44 eV with the Fermi level in mid-gap (−0.47 eV at the valence-band top and −0.46 eV at the conduction-band bottom), under the conditions of growth that favour the defect most, with chemical potentials, counted from the elements at 0 K, of −6.36 eV for Gd and 0.00 eV for Bi, in equilibrium with solid Gd₃Bi₅O₁₂ (structure by analogy). Where the energy is below zero, the defect would form until it had moved the Fermi level.", "At a charge of −2 the defect can capture a hole from the valence-band top, which frees 2.67 eV. Its luminescence isn't settled, since its levels aren't, so these numbers are only for information. The atoms then move, by 8.5 amu^½ Å in mass-weighted distance, and give 0.94 eV to phonons, so the emission peaks at 1.74 eV. Of that relaxation, 0.13 eV is the correction for the cell's size, mostly for the ions' polarisation beyond it. The motion and its forces are only those within the cell. By the forces that set off that motion, the phonons' mean energy is 28 meV, and so the Huang–Rhys factor is 34. That makes the band 0.38 eV wide at half its height in the cold, and 0.54 eV at 300 K. The two states' parabolas cross 0.81 eV up, which is the classical barrier to capture without light. Any error in HSE06's gap passes into these energies. This capture is at the level (−1/−2), 2.67 eV above the valence-band top and 0.70 eV below the conduction-band bottom. That isn't among the levels above, since the state at a charge of −1 misses being stable by 0.25 eV where it comes nearest. In that state, with one unpaired electron and 42% of the atoms' spin on one Bi, it has 6 O at 2.19 to 2.48 Å, where Bi had 5 O at 2.15 to 2.59 Å, and one O atom has moved 0.8 Å towards the defect's site.", "At a charge of −2 at least one starting structure didn't settle, or rearranged the whole cell, and is left out. The 4f electrons of Gd are held in the core, so any band edge, level or trapping that they would bring is left out.", "These further numbers aren't settled. A state at a charge of +1 isn't counted, since a carrier might trap itself more deeply. Another state at a charge of −2 isn't counted, since the whole cell rearranged. If they are counted, then by r²SCAN's own states, at +2, +1, 0, −1 and −2, the metastable (+2/+1) lies 0.99 eV above the valence-band top, and (0/−2) lies 0.52 eV below the conduction-band bottom. A carrier in a wide orbital is counted from its band edge there, and moves with it from r²SCAN to HSE06. The energy of a hole in a wide orbital depends on the cell. At its one k-point, the perfect crystal's highest filled level lies 0.23 eV below the valence-band top. At a charge of +1 the search for a trapped hole found one that is bound by 0.34 eV, but only 22% of it lies on its leading atom. The distortion that traps the hole costs 0.73 eV, so that its light would peak at 2.29 eV.", "The remaining notes are on the crystal's structure and ground state.", "Without spin–orbit coupling, a wide gap in r²SCAN of an oxide of Bi is typically within about 10% of the measured edge of absorption."]}, "run_times": {"this_property": ["Our DFT code, r²SCAN single point (20 atoms, 36 k-points): 8 s on 4 vCPUs (Intel Xeon).", "Our DFT code, HSE06 single point with band energies (20 atoms, 36 k-points, bands at 4 k-points): 87 s on 16 vCPUs (AMD EPYC).", "Our DFT code, r²SCAN single point with band energies (20 atoms, 60 k-points, bands at 4 k-points): 14 s on 4 vCPUs (Intel Xeon).", "Our DFT code, r²SCAN DFPT Γ-point phonons, permittivity and Born charges with their ground state (20 atoms, 48 k-points, 48-point k-mesh for the density and further k-points of its own for the field's response): 55 s on 16 vCPUs (AMD EPYC).", "pydefect, finite-size charge corrections, 28 runs: 2 to 5 s each on 4 vCPUs, summing to 84 s.", "Its runs, timed or not, include those on the perfect crystal, and any on an element, but not those behind its hull of competing phases."]}}